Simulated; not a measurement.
{"formula": "NdOCl", "space_group": "P4/nmm", "property": "elastic stiffness", "method": {"name": "r²SCAN, from the stresses under strains of about 1% with the atoms relaxed, at 0 K", "program": "our DFT code", "known_error": "In our tests of r²SCAN on semiconductors and insulators without moments, the bulk modulus was typically 6% from the measured one (167 crystals), and the shear modulus 4%, mostly too high (57)."}, "notes": ["The constants are the independent ones, in Voigt's notation, with x along a and y in the plane of a and b.", "The first three moduli are a polycrystal's, as Hill's means of Reuss's and Voigt's bounds, and they give the sound speeds and the Debye temperature. The hydrostatic bulk modulus is a single crystal's, in the limit of zero pressure. The minimum conductivity is Cahill's estimate of what vibrations alone would carry in the same solid fully disordered, at high temperature, and isn't the crystal's.", "An elastically stable crystal can still have unstable vibrations.", "With 4f held in the core, any softening from those electrons' order or their response to a strain is left out. In our tests on 19 such crystals of trivalent lanthanides, eight of them elements, the bulk modulus was typically 4% from the measured one.", "The remaining notes are on the crystal's structure and ground state.", "Nd is calculated as trivalent, with its 4f electrons held in the core, so their moment and levels are left out. Its PAW file is pslibrary's, regenerated with an added f projector that was set by agreement with VASP.", "The gap in r²SCAN is usually too narrow, but the 4f levels that are left out, above all Pr's and Tb's, can really lie inside a wide gap, and make the real one narrower still."], "structure": {"origin_choice": 2, "cell": {"a": 4.051, "c": 6.805}, "sites": [["Nd", "2c", 0.25, 0.25, 0.1739], ["O", "2a", 0.75, 0.25, 0], ["Cl", "2c", 0.25, 0.25, 0.6284]], "relaxed_in": "r²SCAN", "starting_structure": "a measured one from the Crystallography Open Database"}, "values": {"bulk_modulus_GPa": 83.9, "shear_modulus_GPa": 39.9, "young_modulus_GPa": 103, "poisson_ratio": 0.29, "elastically_stable": true, "elastic_constants_GPa": {"C11": 156, "C12": 53.0, "C13": 61.6, "C33": 103, "C44": 33.9, "C66": 61.5}, "density_g_per_cm3": 5.82, "hydrostatic_bulk_modulus_GPa": 82.7, "bulk_modulus_bounds_GPa": [82.7, 85.2], "shear_modulus_bounds_GPa": [38.0, 41.7], "universal_anisotropy_index": 0.51, "bulk_over_shear_modulus": 2.1, "young_moduli_along_x_y_z_GPa": [117, 117, 66.8], "linear_compressibilities_along_x_y_z_per_TPa": [2.99, 2.99, 6.12], "longitudinal_sound_speed_km_per_s": 4.85, "transverse_sound_speed_km_per_s": 2.62, "mean_sound_speed_km_per_s": 2.92, "debye_temperature_K": 328, "minimum_lattice_thermal_conductivity_W_per_m_K": 0.8}, "ground_state": {"method": "r²SCAN", "program": "our DFT code", "energy_above_hull_meV_per_atom": 0, "magnetic_order_without_4f_moments": "none"}, "run_times": {"this_property": ["Our DFT code, r²SCAN relaxation in a fixed cell for the elastic constants, 5 runs (6 atoms, 150 k-points): from 7 s (4 steps) to 11 s (5 steps) on 4 vCPUs, summing to 44 s."]}}